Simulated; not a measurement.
{"formula": "Ba2AuScO6", "space_group": "R-3m", "property": "electric field gradients and quadrupole couplings", "method": {"name": "r²SCAN", "program": "dft", "known_error": "These runs use's own PAW data, which differ from the ground state's."}, "notes": ["The gradients are for atoms at rest. Vzz is the tensor's principal value of largest size. A coupling is the size of eQVzz/h, for the isotope's tabulated quadrupole moment Q (Stone, IAEA, INDC(NDS)-0833, 2021). A site's number counts its element's sites in the structure's order.", "Spin–orbit coupling is left out, which can move the gradients at and beside Au. In our tests it moved some heavy elements' by next to nothing, and Bi's in Bi₂Se₃ by over half.", "The remaining notes are on the crystal's structure and ground state.", "In our tests on compounds of Rh, Ir, Pd, Pt or Au with oxygen or a halogen, the gap in r²SCAN was typically 30 to 50% narrower than HSE06's, which may itself be too wide."], "values": {"sites": {"Ba1": {"Vzz_1e21_V_per_m2": 3.72, "asymmetry": 0.0, "isotope": "137Ba", "quadrupole_coupling_size_MHz": 21.2, "highest_NQR_line_MHz": 10.6}, "Ba2": {"Vzz_1e21_V_per_m2": 4.39, "asymmetry": 0.0, "isotope": "137Ba", "quadrupole_coupling_size_MHz": 25.1, "highest_NQR_line_MHz": 12.5}, "Au1": {"Vzz_1e21_V_per_m2": -0.56, "asymmetry": 0.0, "Vzz_axis": "along c", "isotope": "197Au", "quadrupole_coupling_size_MHz": 7.42, "highest_NQR_line_MHz": 3.71}, "Au2": {"Vzz_1e21_V_per_m2": -1.15, "asymmetry": 0.0, "Vzz_axis": "along c", "isotope": "197Au", "quadrupole_coupling_size_MHz": 15.2, "highest_NQR_line_MHz": 7.6}, "Sc": {"Vzz_1e21_V_per_m2": -0.142, "asymmetry": 0.0, "isotope": "45Sc", "quadrupole_coupling_size_MHz": 0.758, "highest_NQR_line_MHz": 0.162}, "O1": {"Vzz_1e21_V_per_m2": 16.1, "asymmetry": 0.12, "isotope": "17O", "quadrupole_coupling_size_MHz": 9.94, "highest_NQR_line_MHz": 2.97}, "O2": {"Vzz_1e21_V_per_m2": 14.6, "asymmetry": 0.03, "isotope": "17O", "quadrupole_coupling_size_MHz": 9.02, "highest_NQR_line_MHz": 2.71}}}, "structure": {"cell": {"a": 5.856, "c": 29.203}, "sites": [["Ba", "6c", 0, 0, 0.1302], ["Ba", "6c", 0, 0, 0.2852], ["Au", "3a", 0, 0, 0], ["Au", "3b", 0, 0, 0.5], ["Sc", "6c", 0, 0, 0.4065], ["O", "18h", 0.1554, 0.8446, 0.4573], ["O", "18h", 0.161, 0.839, 0.0388]], "relaxed_in": "r²SCAN", "starting_structure": "a calculated one from the Alexandria database"}, "ground_state": {"method": "r²SCAN", "program": "dft", "energy_above_hull_meV_per_atom": 21, "magnetic_order": "none"}, "notes_on_the_results": {"notes": ["By Löwdin's projections in the DFT code, Au1's d orbitals hold 8.51 electrons, and dxy + dx²−y² − (dxz + dyz)/2 − dz² is −0.02, with z along the axis of Vzz; Au2's d orbitals hold 8.61 electrons, and dxy + dx²−y² − (dxz + dyz)/2 − dz² is +0.08, with z along the axis of Vzz. These counts move charge from anions to cations, so they compare only between sites with like neighbours, and to about 0.03 electron. A positive imbalance makes Vzz more positive, but uneven p orbitals, which aren't counted, often outweigh it.", "The gradient at Au1 and Au2 is less sure than the known error says. Those of linear gold(I) were 11 to 38% too small, and those of square-planar gold(III) up to 1.9 mm/s off, most of all where the measured one is near zero."]}, "run_times": {"this_property": ["r²SCAN single point with electric field gradients (20 atoms, 196 k-points): 17 s on 4 vCPUs (Intel Xeon).", "r²SCAN single point (20 atoms, 196 k-points): 28 s on 4 vCPUs (AMD EPYC).", "Together these used 3.0 vCPU-minutes."]}}